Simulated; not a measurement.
{"formula": "BN", "space_group": "F-43m", "property": "piezoelectric response", "method": {"name": "r²SCAN, from the Berry phases and stresses of strained cells, the Born charges and the vibrations at Γ, at 0 K", "program": "dft", "known_error": "In our tests of r²SCAN on three crystals like wurtzite, d₃₃ was 2 to 20% from the measured one, and a soft crystal's coefficients, or those whose electrons' and atoms' parts largely cancel, can be much further off."}, "notes": ["The coefficients are the independent ones of one domain, in Voigt's notation, with x along a and y in the plane of a and b. e is for a held strain, and d for a free crystal.", "The remaining notes are on the crystal's structure and ground state.", "The measured crystal that matches it was made under high pressure, and may be only metastable at normal pressure.", "A real form can lie above another if it is made at high pressure or temperature. DFT can also misrank two forms, as r²SCAN puts rutile above anatase, and hcp Co above bcc.", "The gap in r²SCAN is typically 20 to 30% too narrow, by our tests."], "values": {"largest_longitudinal_e_C_per_m2": 1.11, "largest_longitudinal_d_pC_per_N": 1.2, "largest_shear_d_pC_per_N": 2.1, "size_of_hydrostatic_d_pC_per_N": 0.0, "largest_longitudinal_g_mV_m_per_N": 18.8, "largest_thickness_coupling_k2_percent": 2.0, "largest_shear_thickness_coupling_k2_percent": 3.1, "largest_clamped_film_e31f_C_per_m2": 0.97, "largest_harvesting_figure_GPa": 15.2, "e_C_per_m2": {"e14": -0.97}, "d_pC_per_N": {"d14": -2.1}, "elastic_constants_GPa": {"C11": 824, "C12": 177, "C44": 468}}, "measured": ["Measured: C11 820 GPa (cubic (c-BN)).", "Measured: C11 820 GPa.", "Measured: C12 190 GPa (cubic (c-BN)).", "Measured: C12 190 GPa (cubic, 298 K).", "Measured: C12 190 GPa.", "Measured: C44 480 GPa.", "Measured: C44 480 GPa (cubic)."], "structure": {"cell": {"a": 3.61}, "sites": [["B", "4a", 0, 0, 0], ["N", "4c", 0.25, 0.25, 0.25]], "relaxed_in": "r²SCAN", "starting_structure": "a measured one from the Crystallography Open Database"}, "ground_state": {"method": "r²SCAN", "program": "dft", "energy_above_hull_meV_per_atom": 59, "magnetic_order": "none"}, "notes_on_the_results": {"notes": ["The longitudinal e is largest in size along [111], at −1.11 C/m². Of that, −1.22 comes from the electrons with the atoms held, and +0.11 from the atoms' shifts, which follow the vibration at 1044 cm⁻¹ (56% B and 44% N, by kinetic energy).", "A plate's most nearly longitudinal thickness vibration has a coupling k² of up to 2.0%, with the plate's normal along [111]. Along it, the static permittivity with the cell held is 6.9, and the stiffness against stretching is 1016 GPa. A shear thickness vibration's k² is up to 3.1%, with the normal along [110].", "In a film that its substrate holds in the plane, the transverse coefficient e₃₁,f, which is the charge on its faces for a stretch in the plane, is up to 0.97 C/m² in size, with the film's normal along [001]. The harvesting figure e₃₁,f²/ε is up to 15.2 GPa, with the normal along [001], where the film's relative permittivity is 6.9.", "In size, the largest longitudinal d is 1.2 pC/N, along [111]. The largest voltage coefficient g of a plate with electrodes on its faces, which is d over the free crystal's permittivity, both along its normal, is 18.8 mV m/N, along [111]. The largest shear coefficient of any cut is 2.1 pC/N in size, with the field along [001], and the shear in the plane normal to the field. The crystal isn't polar, so an equal pressure on all sides gives no polarisation.", "The remaining notes are on the crystal's structure and ground state.", "The crystal lies 59 meV per atom above another structure of this formula, a measured one (COD 9008997) in space group P6_3/mmc, whose strongest bonds, judged by their lengths, form layers."]}, "run_times": {"this_property": ["r²SCAN DFPT Γ-point phonons, permittivity and Born charges with their ground state (2 atoms, 9×9×9 k-mesh, 10×10×10 k-mesh for the field's response in a reduced basis): 21 s on 4 vCPUs (Intel Xeon).", "r²SCAN single point with Berry-phase polarisation, 3 runs (2 atoms, 10×10×10 k-mesh): 2 to 3 s each on 4 vCPUs (AMD EPYC), summing to 8 s.", "Together these used 1.9 vCPU-minutes."]}}